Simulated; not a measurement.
{"formula": "Tl3Ce2CrSe6", "space_group": "C2/m", "property": "electric field gradients and quadrupole couplings", "method": {"name": "r²SCAN+rVV10", "program": "dft", "known_error": "In our tests on 74 crystals, none a known magnet or with a U, 83 quadrupole couplings lay typically 10% from the measured ones, but small ones can be far off, and in four salts with nearly degenerate d orbitals Fe's Mössbauer splittings were mostly 1.6 to 3 times too large."}, "notes": ["The gradients are for atoms at rest. Vzz is the tensor's principal value of largest size. A coupling is the size of eQVzz/h, for the isotope's tabulated quadrupole moment Q (Stone, IAEA, INDC(NDS)-0833, 2021). A site's number counts its element's sites in the structure's order.", "Spin–orbit coupling is left out, which can move the gradients at and beside Tl and Ce. In our tests it moved some heavy elements' by next to nothing, and Bi's in Bi₂Se₃ by over half.", "At Tl1, Tl2, Se1 and Se2, a coarser mesh of k-points may change the gradient by up to a quarter, or by 0.04 × 10²¹ V/m² where it is small.", "We haven't compared a gradient at Tl1 and Tl2 with measurement, so the known error doesn't cover it.", "The gradients are those of the magnetic state, whose order, uneven filling of the orbitals or slight distortion can give a site a gradient or an asymmetry that the structure's symmetry forbids. Where it makes a site's atoms differ, the largest is given. An NQR line leaves out the hyperfine field of that order, which would split it.", "The remaining notes are on the crystal's structure and ground state.", "r²SCAN leaves the 4f electron of trivalent Ce at the Fermi level, which can make an insulator a metal. A partly filled 4f shell has several states in r²SCAN, and a calculation can end in one that is up to 0.1 eV per atom above the lowest.", "Without a U, r²SCAN+rVV10 can turn an insulating sulfide or selenide with moments into a metal, as r²SCAN did GaV₄S₈ in our tests, though most such metals had no gap in HSE06 either.", "r²SCAN+rVV10 can give a metal moments that are too large, or that the real one lacks, and can choose the wrong order."], "caution": "Some of these results are doubtful; see the notes after them.", "structure": {"cell": {"a": 7.191, "b": 12.387, "c": 7.97, "beta": 107.31}, "sites": [["Tl", "2a", 0, 0, 0], ["Tl", "4g", 0, 0.3233, 0], ["Ce", "4h", 0, 0.1653, 0.5], ["Cr", "2d", 0, 0.5, 0.5], ["Se", "4i", 0.2697, 0, 0.7132], ["Se", "8j", 0.215, 0.3505, 0.6981]], "relaxed_in": "r²SCAN+rVV10", "starting_structure": "a calculated one from the Alexandria database"}, "values": {"sites": {"Tl1": {"Vzz_1e21_V_per_m2": -11.2, "asymmetry": 0.59}, "Tl2": {"Vzz_1e21_V_per_m2": -8.59, "asymmetry": 0.16}, "Ce": {"Vzz_1e21_V_per_m2": null}, "Cr": {"Vzz_1e21_V_per_m2": 1.21, "asymmetry": 0.91, "Vzz_axis": "at 78° to its shortest bond (to Se)", "isotope": "53Cr", "quadrupole_coupling_size_MHz": 4.39, "highest_NQR_line_MHz": 2.48}, "Se1": {"Vzz_1e21_V_per_m2": 11.5, "asymmetry": 0.26}, "Se2": {"Vzz_1e21_V_per_m2": 10.9, "asymmetry": 0.23}}}, "ground_state": {"method": "r²SCAN+rVV10", "program": "dft", "energy_above_hull_meV_per_atom": 61, "magnetic_order": "ferromagnetic", "kind_of_order_is_decided_in_this_method": false}, "notes_on_the_results": {"notes": ["In 10²¹ V/m², Vzz comes out as +4.96 (asymmetry 0.38) at Ce. That isn't given as a value, since the f shell may be partly filled, and this calculation can't be relied on for which of its orbitals are filled.", "At Cr, a coarser mesh of k-points changes the gradient by 6%.", "By Löwdin's projections, Cr's d orbitals hold 4.67 electrons, and dxy + dx²−y² − (dxz + dyz)/2 − dz² is 0.00, with z along the axis of Vzz. These counts move charge from anions to cations, so they compare only between sites with like neighbours, and to about 0.03 electron. A positive imbalance makes Vzz more positive, but uneven p orbitals, which aren't counted, often outweigh it.", "Where the asymmetry is near 1, Vzz's sign and axis say little.", "The remaining notes are on the crystal's structure and ground state.", "The magnetic order is undecided, since the lowest states are too close to rank with confidence."]}, "run_times": {"this_property": ["r²SCAN+rVV10 single point with electric field gradients, 2 runs (12 atoms, spin-polarised): 80 s (588 k-points) and 2.6 min (256 k-points) on 16 vCPUs.", "r²SCAN+rVV10 single point (12 atoms, 320 k-points, spin-polarised): 2.4 min on 16 vCPUs (Intel Xeon).", "Together these used 1.7 vCPU-hours."]}}